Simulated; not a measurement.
{"material": "amorphous SiO₂/largely crystalline HfO₂ with an oxide layer of 75% Ho and 25% U", "family": "dipole layers between amorphous silica and largely crystalline hafnia", "design": {"dopant": "U", "codopant": "Ho", "share": 75}, "added_cations_1e14_per_cm2": {"Ho": 5.44, "U": 1.81}, "method": "Learned potentials made this structure. NEP89 quenched the two films, and PET-MAD relaxed them, and then, with every mass set to 25 u, melted the middle of the stack at 5000 K, held it at 3200 K for 4.5 ps, cooled it to 1400 K in 9 ps and then to 100 K, and relaxed it. r²SCAN in our DFT code at 500 eV (PAW, Γ point, dipole correction) then relaxed it for up to 12 steps, towards 0.12 eV/Å. Atoms tagged 0 stayed where the potentials put them, and those tagged 2 moved as one body. The undoped stacks' and crystalline oxides' values were calculated beforehand in our DFT code, with the same PAW files. A threshold shift is the vacuum step of a blank, which is the same stack with a layer of HfO₂, less this stack's. The learned potential is poor for open 4f shells, so it melted Y in place of Ho, and only the DFT relaxation tells the two apart. There Ho is trivalent, with its 4f electrons held in the core, so their levels are left out of the gap.", "check_against_measurements": "This method missed its check: for six elements, differences between mean shifts were 0.32 V off, where 0.25 was allowed and predicting no change gives 0.44. That supports a large change's direction, and not its size. The other quantities are unchecked. No measured shift was compared for Ho. No measured shift was compared for U.", "limits": "There is no silicon channel, gate metal or fixed charge, and the layer was put at the interface by hand. The potentials have no explicit long-range electrostatics. PET-MAD's energies favour large dipoles more than r²SCAN's do, so it probably exaggerates differences between layers. The slab's free faces can set its gap. The melt's height is fixed by an assumed volume for each oxide, which the added thickness mostly repeats.", "note": "This is one small glass. Its step scatters from glass to glass by 0.6 to 1.2 V, depending on the layer, so only the mean of many is a prediction. A state's shares are as our DFT code divides it among the atoms, and another division would give other shares.", "caution": "Some of these results are doubtful; see the notes after them.", "zero_of_the_shifts": "The blank only adds HfO₂ to HfO₂, which should shift nothing, yet its vacuum step lies 0.26 ± 0.05 V from that of the stack with no layer, for an unknown cause. So the zero of these shifts is unsure by about that much, and those from the blank were mostly more negative than the measured ones. This layer's mean shift is negative from the blank and positive from the stack with no layer, so the calculation doesn't show which way it moves a threshold.", "threshold_shift_of_all_cells_V": {"mean": -0.225, "standard_error": 0.073, "cells": 126, "mean_from_the_stack_with_no_layer": 0.042}, "r2SCAN": {"vacuum_step_hafnia_less_silica_eV": -1.014, "slab_gap_eV": 1.631, "highest_filled_state_shares": {"Si": 0.0, "O": 0.96, "Hf": 0.04, "Ho": 0.0, "U": 0.0}, "lowest_empty_state_shares": {"Si": 0.0, "O": 0.12, "Hf": 0.0, "Ho": 0.0, "U": 0.87}, "threshold_shift_V": -0.379, "largest_force_left_eV_per_angstrom": 0.041, "dopants": {"Ho": {"effective_coordination_number": 5.1, "oxygen_bond_angstrom": 2.238, "share_of_its_oxygens_on_Si": 0.31, "share_of_its_oxygens_on_Hf": 0.54}, "U": {"effective_coordination_number": 4.64, "oxygen_bond_angstrom": 2.039, "share_of_its_oxygens_on_Si": 0.1, "share_of_its_oxygens_on_Hf": 0.6}}, "Si_O_Si_bridges": 45, "oxygens_on_one_Si": 6, "O_O_bonds": 0}, "structure_from_the_learned_potentials": {"cell_angstrom": [10.5, 10.5, 30.0], "elements": "Si O O O O O O O O O Si Si O Si O O O O O Si O O Si Si Si O O Si O O O O O Si Si Si Si O O O Si O Si O O Si O Si O O O O O O O Si Si O O Si O Si Si O O Si O O O O O Si Hf Hf O Hf Hf O O O Hf O Hf O O O O O O O O O O O Hf Hf O O O O O O O O O O O Hf O O O Hf O Hf Hf O Hf O O Hf O Hf Hf O O Hf O O Hf O O Hf Hf O Hf O O O Hf O Hf O O Hf O O Ho O O O Ho U U Ho O O O O O O Ho O Ho O O Ho O", "tags": "01001000000011111010000110011010001111010101011010101011001001100001111011121212221222222221112211222112122112121211121212221112211121211112122111111111111111111111111", "positions_angstrom": [[1.001, 0.464, 6.467], [0.81, 9.068, 10.143], [0.733, 9.462, 5.84], [10.414, 1.648, 6.125], [2.57, 8.897, 12.181], [9.079, 9.995, 8.804], [3.467, 5.588, 7.679], [7.79, 6.24, 5.479], [2.524, 7.428, 5.854], [0.857, 7.606, 7.792], [3.625, 1.691, 6.93], [9.263, 5.832, 6.062], [9.065, 1.967, 12.662], [4.048, 9.367, 11.803], [2.007, 3.005, 15.825], [7.274, 4.015, 12.261], [7.301, 6.602, 11.852], [1.061, 4.887, 8.028], [1.233, 1.695, 12.716], [0.24, 6.236, 8.422], [2.949, 3.075, 7.417], [9.174, 3.035, 8.158], [0.988, 7.881, 6.189], [8.079, 5.232, 11.475], [3.008, 5.422, 11.065], [4.939, 6.402, 5.531], [7.831, 2.153, 6.101], [10.398, 1.021, 12.181], [0.166, 6.583, 9.991], [4.55, 7.909, 7.611], [4.891, 1.705, 10.506], [6.599, 3.22, 8.158], [0.977, 0.293, 8.073], [2.572, 4.368, 8.291], [7.686, 2.445, 11.954], [0.092, 10.304, 9.373], [0.422, 5.71, 12.74], [7.403, 8.985, 10.652], [10.41, 6.859, 5.469], [5.296, 8.351, 12.187], [3.802, 6.824, 6.646], [7.855, 2.317, 10.357], [9.294, 2.764, 6.535], [8.02, 4.828, 9.899], [5.089, 1.95, 6.263], [6.414, 7.794, 11.17], [2.956, 4.306, 9.866], [7.906, 3.385, 9.136], [4.216, 2.916, 12.82], [3.947, 0.714, 8.164], [4.275, 0.251, 12.642], [9.305, 6.053, 7.686], [10.413, 0.911, 10.551], [6.349, 5.993, 7.641], [1.74, 4.933, 12.058], [4.912, 1.652, 12.148], [7.565, 9.588, 9.135], [6.233, 4.165, 5.704], [10.11, 10.223, 13.083], [6.339, 5.727, 6.034], [6.504, 0.295, 8.909], [4.938, 0.488, 9.42], [1.177, 7.661, 10.841], [2.498, 0.951, 6.019], [7.126, 8.416, 8.116], [6.422, 2.822, 6.572], [9.533, 4.225, 5.809], [9.562, 5.164, 12.06], [5.686, 7.107, 9.905], [2.598, 6.898, 10.514], [4.358, 9.692, 10.216], [5.906, 7.376, 8.346], [1.942, 3.139, 20.308], [10.423, 5.418, 19.153], [8.334, 6.76, 16.733], [8.829, 7.061, 24.102], [5.186, 8.264, 20.445], [1.825, 8.316, 22.518], [5.7, 6.595, 19.441], [1.828, 0.341, 22.713], [3.578, 9.728, 23.002], [5.328, 8.316, 22.52], [7.169, 5.177, 19.086], [0.081, 5.912, 24.526], [3.578, 3.105, 24.473], [8.828, 5.589, 22.716], [0.078, 8.351, 24.475], [5.326, 3.065, 22.516], [7.074, 3.104, 24.472], [7.077, 8.354, 24.477], [3.579, 0.665, 24.526], [3.58, 1.829, 20.675], [8.543, 6.51, 19.792], [8.912, 4.301, 18.459], [3.578, 4.476, 23.002], [0.078, 9.726, 23.004], [5.284, 6.982, 14.657], [2.351, 9.513, 18.523], [0.078, 3.103, 24.471], [7.077, 0.664, 24.531], [1.828, 3.066, 22.517], [5.885, 1.354, 19.234], [1.794, 1.717, 18.825], [3.579, 5.914, 24.529], [3.519, 6.527, 17.4], [8.827, 8.316, 22.52], [5.33, 0.34, 22.712], [1.872, 1.279, 16.684], [0.406, 7.325, 19.64], [5.327, 5.59, 22.713], [3.634, 4.31, 20.869], [7.077, 9.727, 23.006], [0.146, 5.554, 17.119], [1.829, 7.061, 24.1], [5.323, 2.882, 20.459], [0.259, 4.221, 20.783], [6.775, 10.192, 18.006], [8.827, 0.34, 22.717], [7.174, 1.061, 16.635], [5.328, 1.812, 24.1], [3.976, 1.294, 17.365], [8.828, 1.812, 24.102], [5.327, 7.062, 24.102], [7.076, 5.915, 24.526], [4.995, 9.41, 18.799], [3.651, 0.513, 19.176], [6.852, 4.612, 17.124], [0.078, 0.664, 24.527], [1.829, 1.813, 24.1], [0.08, 9.566, 20.872], [3.321, 7.167, 20.311], [1.795, 8.591, 20.273], [7.076, 4.477, 23.001], [7.035, 9.122, 20.814], [0.079, 4.477, 23.001], [8.953, 3.174, 15.546], [5.091, 4.0, 18.772], [6.902, 4.162, 20.78], [8.948, 8.447, 20.244], [1.831, 5.591, 22.71], [7.094, 7.704, 15.37], [3.574, 8.355, 24.472], [8.827, 3.066, 22.518], [3.784, 5.624, 19.118], [8.462, 9.418, 18.591], [5.739, 3.588, 14.936], [3.683, 8.666, 16.666], [6.507, 1.558, 12.577], [2.82, 10.402, 15.522], [4.375, 5.486, 11.904], [2.235, 3.267, 13.686], [5.347, 5.115, 13.824], [8.763, 4.934, 16.143], [1.45, 9.425, 14.13], [8.083, 9.164, 14.688], [0.478, 5.251, 14.272], [3.588, 9.634, 20.906], [0.229, 0.48, 15.842], [3.448, 5.011, 14.474], [6.033, 8.856, 16.632], [5.698, 2.678, 16.951], [7.524, 5.752, 14.528], [1.979, 5.736, 15.995], [0.606, 7.297, 12.372], [2.067, 7.797, 15.409], [8.824, 0.664, 14.93], [1.96, 4.658, 18.898]]}, "structure_after_r2SCAN": {"cell_angstrom": [10.5, 10.5, 30.0], "elements": "Si O O O O O O O O O Si Si O Si O O O O O Si O O Si Si Si O O Si O O O O O Si Si Si Si O O O Si O Si O O Si O Si O O O O O O O Si Si O O Si O Si Si O O Si O O O O O Si Hf Hf O Hf Hf O O O Hf O Hf O O O O O O O O O O O Hf Hf O O O O O O O O O O O Hf O O O Hf O Hf Hf O Hf O O Hf O Hf Hf O O Hf O O Hf O O Hf Hf O Hf O O O Hf O Hf O O Hf O O Ho O O O Ho U U Ho O O O O O O Ho O Ho O O Ho O", "tags": "01001000000011111010000110011010001111010101011010101011001001100001111011121212221222222221112211222112122112121211121212221112211121211112122111111111111111111111111", "positions_angstrom": [[1.001, 0.464, 6.467], [0.815, 9.047, 10.14], [0.733, 9.462, 5.84], [10.414, 1.648, 6.125], [2.569, 8.847, 12.141], [9.079, 9.995, 8.804], [3.467, 5.588, 7.679], [7.79, 6.24, 5.479], [2.524, 7.428, 5.854], [0.857, 7.606, 7.792], [3.625, 1.691, 6.93], [9.263, 5.832, 6.062], [9.07, 1.867, 12.63], [4.048, 9.34, 11.777], [2.039, 2.761, 15.688], [7.294, 3.954, 12.226], [7.307, 6.579, 11.855], [1.061, 4.887, 8.028], [1.242, 1.639, 12.648], [0.24, 6.236, 8.422], [2.949, 3.075, 7.417], [9.174, 3.035, 8.158], [0.988, 7.881, 6.189], [8.081, 5.206, 11.469], [3.03, 5.388, 11.041], [4.939, 6.402, 5.531], [7.831, 2.153, 6.101], [10.415, 0.949, 12.13], [0.177, 6.577, 9.995], [4.55, 7.909, 7.611], [4.887, 1.694, 10.473], [6.599, 3.22, 8.158], [0.977, 0.293, 8.073], [2.572, 4.368, 8.291], [7.709, 2.382, 11.924], [0.098, 10.279, 9.356], [0.446, 5.631, 12.706], [7.408, 8.975, 10.652], [10.41, 6.859, 5.469], [5.302, 8.341, 12.186], [3.802, 6.824, 6.646], [7.872, 2.288, 10.329], [9.294, 2.764, 6.535], [8.016, 4.825, 9.894], [5.089, 1.95, 6.263], [6.423, 7.78, 11.17], [2.984, 4.274, 9.851], [7.906, 3.385, 9.136], [4.212, 2.88, 12.751], [3.947, 0.714, 8.164], [4.266, 0.228, 12.605], [9.305, 6.053, 7.686], [10.423, 0.903, 10.508], [6.349, 5.993, 7.641], [1.767, 4.881, 12.023], [4.92, 1.609, 12.101], [7.565, 9.588, 9.135], [6.233, 4.165, 5.704], [10.146, 10.119, 12.982], [6.339, 5.727, 6.034], [6.504, 0.295, 8.909], [4.938, 0.47, 9.404], [1.204, 7.646, 10.847], [2.498, 0.951, 6.019], [7.126, 8.416, 8.116], [6.422, 2.822, 6.572], [9.533, 4.225, 5.809], [9.571, 5.128, 12.034], [5.691, 7.098, 9.906], [2.613, 6.862, 10.501], [4.363, 9.669, 10.196], [5.906, 7.376, 8.346], [2.027, 2.826, 20.119], [10.488, 5.095, 19.008], [8.368, 6.464, 16.618], [8.909, 6.713, 23.906], [5.263, 7.947, 20.251], [1.905, 7.967, 22.321], [5.789, 6.276, 19.258], [1.909, -0.007, 22.516], [3.658, 9.379, 22.805], [5.408, 7.967, 22.323], [7.247, 4.857, 18.923], [0.161, 5.563, 24.329], [3.658, 2.756, 24.276], [8.908, 5.241, 22.52], [0.158, 8.003, 24.278], [5.406, 2.717, 22.32], [7.154, 2.755, 24.276], [7.158, 8.006, 24.281], [3.659, 0.316, 24.33], [3.662, 1.508, 20.469], [8.638, 6.164, 19.63], [8.99, 3.97, 18.279], [3.658, 4.128, 22.805], [0.158, 9.378, 22.808], [5.33, 6.793, 14.544], [2.44, 9.182, 18.331], [0.159, 2.755, 24.274], [7.157, 0.316, 24.334], [1.909, 2.718, 22.32], [5.983, 1.044, 19.031], [1.872, 1.408, 18.63], [3.659, 5.566, 24.332], [3.616, 6.271, 17.249], [8.907, 7.968, 22.323], [5.41, -0.008, 22.516], [1.948, 1.016, 16.515], [0.493, 7.002, 19.437], [5.407, 5.242, 22.517], [3.722, 3.981, 20.667], [7.158, 9.378, 22.81], [0.166, 5.266, 16.97], [1.91, 6.713, 23.903], [5.402, 2.557, 20.271], [0.344, 3.885, 20.598], [6.873, 9.887, 17.874], [8.907, -0.009, 22.521], [7.263, 0.743, 16.483], [5.409, 1.463, 23.904], [4.055, 1.001, 17.177], [8.908, 1.464, 23.905], [5.408, 6.713, 23.906], [7.156, 5.566, 24.33], [5.073, 9.098, 18.608], [3.721, 0.189, 18.983], [6.951, 4.264, 16.954], [0.159, 0.316, 24.33], [1.909, 1.465, 23.903], [0.16, 9.226, 20.673], [3.409, 6.84, 20.132], [1.874, 8.256, 20.087], [7.157, 4.129, 22.805], [7.113, 8.804, 20.598], [0.159, 4.129, 22.804], [8.965, 2.869, 15.392], [5.182, 3.679, 18.58], [6.984, 3.825, 20.592], [9.036, 8.111, 20.055], [1.911, 5.243, 22.513], [7.197, 7.467, 15.252], [3.654, 8.007, 24.275], [8.907, 2.717, 22.321], [3.873, 5.311, 18.94], [8.554, 9.056, 18.386], [5.684, 3.358, 14.853], [3.756, 8.398, 16.501], [6.509, 1.511, 12.535], [2.867, 10.113, 15.366], [4.398, 5.423, 11.886], [2.225, 3.182, 13.602], [5.371, 4.927, 13.776], [8.828, 4.636, 16.003], [1.408, 9.179, 14.091], [8.241, 8.895, 14.6], [0.514, 5.065, 14.208], [3.666, 9.315, 20.705], [0.298, 0.193, 15.685], [3.503, 4.85, 14.452], [6.109, 8.592, 16.468], [5.79, 2.327, 16.805], [7.529, 5.49, 14.416], [2.025, 5.534, 15.944], [0.643, 7.232, 12.39], [2.092, 7.539, 15.316], [8.894, 0.429, 14.82], [2.042, 4.355, 18.7]]}, "notes_on_the_results": {"known_limit": "Where our DFT code holds a lanthanide's 4f shell in the core, it uses pslibrary's PAW files with an added f projector. That projector was set by agreement with VASP, so a repeat in VASP isn't wholly independent. "}, "run_times": ["melt and quench of 2 cells with the learned potential PET-MAD, 64 runs (167 atoms): 2,405 to 5,706 s each on 4 vCPUs (AMD EPYC, Intel Xeon).", "r²SCAN relaxation in our DFT code, 128 runs (167 atoms): 357 to 2,439 s each on 16 vCPUs (AMD EPYC, Intel Xeon).", "HSE06 single point in our DFT code, 4 runs (167 atoms): 671 to 1,507 s each on 16 vCPUs (AMD EPYC, Intel Xeon)."]}